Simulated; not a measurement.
{"material": "ScGa₃ on β-Ga₂O₃(001)", "family": "contacts to zinc oxide and gallium oxide", "design": {"semiconductor": "beta-Ga2O3", "face": "(001)", "contact": "ScGa3"}, "name": "ScGa₃ on β-Ga₂O₃(001)", "semiconductor": "beta-Ga2O3", "semiconductor_face": "(001)", "contact": "ScGa3", "contact_structure": "relaxed from COD 1523115", "contact_space_group": "Pm-3m", "spin": "none, so any magnetic order is left out", "terminating_element": null, "segregated_element": null, "method": "Periodic cells of alternating semiconductor and contact, each with two interfaces and its own orientation of the contact, which takes the strain. The learned potential PET-MAD chose each cell's endings and arrangement. The DFT code then relaxed all but the semiconductor's middle in r²SCAN (PAW, 480 eV). A barrier joins r²SCAN's Fermi level to the bulk's HSE06 band edges through the electrostatic potential in that middle. It and the interface energy are means of the cell's two interfaces. The interface energy is against the bulk semiconductor and the strained contact, whose strain energy is the learned potential's, at the chemical potentials given, which are in the middle of any range that is left free, and against the pure element for any added atoms. That with no reservoir has each cell at the potentials that favour it least, of those that the two crystals allow. A relaxation has settled once its forces are under 0.12 eV/Å and the next step promises under 0.03 eV, or once they are under 0.35 eV/Å and two steps have gained under 0.03 eV.", "check_against_measurements": {"summary": "This method failed its comparison with measurements on such contacts. Against published electron barriers of 28 contacts on ZnO and β-Ga₂O₃, it was 0.57 eV off (root mean square), and 0.28 eV too low on average. The difference between two contacts was 0.75 eV off, which is worse than the 0.25 eV of predicting none, as it makes barriers vary with the metal far more than measured ones do. Compounds and interface energies are unchecked. That comparison came before the search was made to favour stoichiometric faces, and a rerun of most of its cases was still worse than predicting none. The calculated gaps of ZnO and β-Ga₂O₃ are only 2.50 and 4.19 eV, against a measured 3.35 (as quoted in Allen's thesis, University of Canterbury, 2008) and 4.88 (as quoted by Mock et al., Physical Review B 96, 245205, 2017), so hole barriers are probably too low. So these values are this method's, and aren't known to be a real contact's.", "properties": {}}, "notes": ["every interface is clean and at 0 K; the search lets the outer 3 to 4 Å of each crystal mix, which for a reactive metal can take up most or all of the contact, as that may be only 11 Å thick", "the search is short and can miss the lowest arrangement, and the barriers have no image lowering or band bending", "the k-mesh is shifted to leave out the zone's centre, so states at a band's very edge aren't sampled; a negative barrier means that the Fermi level lies in the band, and its size is rough", "in choosing the cells, any more or less O than a stoichiometric face has was priced at whichever end of the semiconductor's range of chemical potentials favours it least"], "caution": "Some of these results are doubtful; see the notes after them.", "electron_barrier_eV": 0.0, "hole_barrier_eV": 4.19, "hse06_band_gap_eV": 4.19, "interface_energy_J_per_m2": -0.23, "interface_energy_with_no_reservoir_J_per_m2": 0.36, "values_are": "means over the cells", "cells_without_a_result": 0, "barrier_standard_error_eV": 0.19, "barrier_standard_error_is": "from the 0.27 eV by which such a contact's cells usually scatter", "chemical_potentials_against_the_elements_eV": {"Ga": -0.35, "O": -3.25, "Sc": -1.04}, "cells": [{"contact_face": "(110)", "contact_strains_percent": [5.5, 0.3], "area_angstrom2": 74.5, "formula": "Ga104O103Sc17", "electron_barrier_eV": -0.11, "hole_barrier_eV": 4.3, "interface_energy_J_per_m2": -0.09, "rough_electron_barriers_at_the_semiconductors_upper_and_lower_faces_from_the_field_in_its_middle_eV": [0.01, -0.23], "k_mesh": [4, 2, 1], "largest_force_eV_per_angstrom": 0.096, "relaxation_settled": true, "thickest_mixed_layer_angstrom": 1.9, "contact_atoms": 56, "contact_atoms_over_3.6_angstrom_from_the_semiconductors": 31, "structure_from_the_learned_potential": {"lattice_angstrom": [[-6.077, 0.0, 0.0], [0.0, -12.256, 0.0], [1.564, 2.459, 37.572]], "species": ["Ga", "Ga", "Ga", "Sc", "Sc", "Sc", "Ga", "Ga", "Ga", "Ga", "Ga", "Ga", "O", "Ga", "Ga", "Sc", "Ga", "Sc", "Sc", "Sc", "O", "O", "O", "O", "O", "O", "Ga", "Ga", "O", "Ga", "O", "Ga", "O", "O", "Ga", "Ga", "Ga", "Ga", "O", "O", "O", "O", "O", "O", "O", "O", "Ga", "Ga", "Ga", "Ga", "O", "O", "O", "O", "Ga", "Ga", "Ga", "Ga", "O", "O", "O", "O", "O", "O", "O", "O", "Ga", "Ga", "Ga", "Ga", "O", "O", "O", "O", "Ga", "Ga", "Ga", "Ga", "O", "O", "O", "O", "O", "O", "O", "O", "Ga", "Ga", "Ga", "Ga", "O", "O", "O", "O", "Ga", "Ga", "Ga", "Ga", "O", "O", "O", "O", "O", "O", "O", "O", "Ga", "Ga", "Ga", "Ga", "O", "O", "O", "O", "Ga", "Ga", "Ga", "Ga", "O", "O", "O", "O", "O", "O", "O", "O", "Ga", "Ga", "Ga", "Ga", "O", "O", "O", "O", "Ga", "Ga", "Ga", "Ga", "O", "O", "O", "O", "O", "O", "O", "O", "Ga", "Ga", "Ga", "Ga", "O", "O", "O", "O", "Ga", "Ga", "Ga", "Ga", "O", "O", "O", "O", "O", "O", "O", "O", "Ga", "Ga", "Ga", "Ga", "O", "Ga", "O", "O", "Ga", "Ga", "O", "Ga", "O", "O", "O", "O", "O", "O", "O", "O", "Sc", "Sc", "Sc", "Ga", "Sc", "Ga", "Ga", "Ga", "Ga", "Ga", "Ga", "Ga", "Ga", "Ga", "Sc", "Ga", "Sc", "Ga", "Sc", "Ga", "Ga", "Ga", "Ga", "Ga", "Ga", "Ga", "Sc", "Sc", "Sc", "Ga", "Ga", "Ga", "Ga", "Ga", "Ga", "Ga", "Ga", "Ga"], "cartesian_positions_angstrom": [[-0.081, -4.264, -15.714], [-0.082, -0.215, -15.662], [-0.055, -8.243, -15.553], [-3.213, -8.358, -15.551], [-3.122, -4.26, -15.686], [-3.122, -0.142, -15.22], [-1.367, -2.338, -14.573], [-4.911, -2.197, -14.459], [-4.839, -6.13, -14.424], [-5.093, -10.404, -14.33], [-1.505, -6.298, -14.26], [-1.506, -10.166, -14.192], [-2.284, -11.839, -13.32], [-3.143, -2.666, -12.813], [-2.478, -8.228, -12.745], [-0.136, -4.158, -12.643], [-3.203, -5.246, -12.564], [-0.552, -0.445, -12.333], [-5.79, -7.405, -12.274], [-3.551, -10.938, -12.028], [-4.388, -8.765, -11.771], [-0.161, -2.337, -11.708], [-4.968, -12.005, -11.094], [-0.029, -5.894, -10.938], [-3.132, -5.988, -10.78], [-1.643, -12.128, -10.705], [-1.566, -8.823, -10.363], [-3.102, -2.708, -10.353], [-3.066, -10.066, -10.001], [-0.082, -2.803, -9.93], [-1.616, -3.807, -9.919], [-4.603, -9.011, -9.918], [-4.604, -3.762, -9.908], [-0.128, -9.883, -9.794], [-1.594, -5.708, -9.602], [-4.594, -5.643, -9.56], [-0.04, -11.769, -9.522], [-2.934, -11.857, -9.272], [-1.572, -7.57, -8.925], [-3.109, -1.464, -8.888], [-4.609, -7.539, -8.858], [-0.025, -1.38, -8.795], [-0.035, -5.513, -8.202], [-4.556, -11.616, -8.188], [-3.071, -5.518, -8.152], [-1.489, -11.648, -8.043], [-0.017, -7.386, -7.433], [-3.05, -7.373, -7.429], [-4.56, -1.318, -7.414], [-1.491, -1.298, -7.334], [-3.058, -9.322, -7.246], [-1.508, -3.204, -7.167], [-4.582, -3.217, -7.162], [-6.062, -9.3, -7.146], [-3.044, -4.186, -6.826], [-0.008, -4.228, -6.807], [-4.56, -10.3, -6.791], [-1.52, -10.234, -6.784], [-4.569, -7.045, -6.285], [-3.045, -0.934, -6.29], [-1.528, -7.069, -6.295], [0.032, -0.903, -6.259], [-4.552, -10.784, -5.053], [-3.037, -4.636, -5.061], [-1.526, -10.76, -5.052], [-0.005, -4.666, -5.049], [-4.557, -7.505, -4.484], [-3.038, -1.377, -4.484], [-1.519, -7.505, -4.484], [0.0, -1.377, -4.484], [-4.557, -2.371, -4.196], [-3.038, -8.498, -4.196], [-1.519, -2.371, -4.196], [0.0, -8.498, -4.196], [-4.557, -4.28, -3.866], [-3.038, -10.408, -3.866], [-1.519, -4.28, -3.866], [0.0, -10.408, -3.866], [-4.557, -6.171, -3.178], [-3.038, -0.043, -3.178], [-1.519, -6.171, -3.178], [0.0, -0.043, -3.178], [-4.557, -10.242, -2.462], [-3.038, -4.115, -2.462], [-1.519, -10.242, -2.462], [0.0, -4.115, -2.462], [-4.557, -12.133, -1.775], [-3.038, -6.005, -1.775], [-1.519, -12.133, -1.775], [0.0, -6.005, -1.775], [-4.557, -1.787, -1.445], [-3.038, -7.915, -1.445], [-1.519, -1.787, -1.445], [0.0, -7.915, -1.445], [-4.557, -8.908, -1.156], [-3.038, -2.78, -1.156], [-1.519, -8.908, -1.156], [0.0, -2.78, -1.156], [-4.557, -5.652, -0.616], [-3.038, -11.78, -0.616], [-1.519, -5.652, -0.616], [0.0, -11.78, -0.616], [-4.557, -9.376, 0.616], [-3.038, -3.248, 0.616], [-1.519, -9.376, 0.616], [0.0, -3.248, 0.616], [-4.557, -6.119, 1.156], [-3.038, -12.247, 1.156], [-1.519, -6.119, 1.156], [0.0, -12.247, 1.156], [-4.557, -0.985, 1.445], [-3.038, -7.113, 1.445], [-1.519, -0.985, 1.445], [0.0, -7.113, 1.445], [-4.557, -2.894, 1.775], [-3.038, -9.022, 1.775], [-1.519, -2.894, 1.775], [0.0, -9.022, 1.775], [-4.557, -4.785, 2.462], [-3.038, -10.913, 2.462], [-1.519, -4.785, 2.462], [0.0, -10.913, 2.462], [-4.557, -8.857, 3.178], [-3.038, -2.729, 3.178], [-1.519, -8.857, 3.178], [0.0, -2.729, 3.178], [-4.557, -10.747, 3.866], [-3.038, -4.619, 3.866], [-1.519, -10.747, 3.866], [0.0, -4.619, 3.866], [-4.557, -0.401, 4.196], [-3.038, -6.529, 4.196], [-1.519, -0.401, 4.196], [0.0, -6.529, 4.196], [-4.557, -7.522, 4.484], [-3.038, -1.394, 4.484], [-1.519, -7.522, 4.484], [0.0, -1.394, 4.484], [-4.561, -4.233, 5.058], [-3.032, -10.404, 5.056], [-1.518, -4.241, 5.058], [-0.005, -10.415, 5.06], [-4.565, -8.025, 6.24], [-3.037, -1.844, 6.296], [-1.518, -7.987, 6.266], [0.009, -1.835, 6.295], [-3.023, -10.865, 6.807], [-0.003, -10.875, 6.813], [-4.563, -4.678, 6.819], [-1.525, -4.696, 6.821], [-3.048, -5.7, 7.121], [-4.546, -11.846, 7.204], [-0.003, -5.688, 7.177], [-1.52, -11.852, 7.26], [-3.037, -7.634, 7.345], [-0.008, -7.628, 7.366], [-1.517, -1.521, 7.419], [-4.549, -1.509, 7.432], [-0.027, -9.525, 8.117], [-3.008, -9.524, 8.123], [-1.494, -3.358, 8.174], [-4.558, -3.362, 8.216], [-4.546, -7.464, 8.68], [-1.511, -7.433, 8.864], [0.0, -1.305, 8.916], [-3.037, -1.362, 8.945], [-4.564, -9.359, 9.351], [-0.018, -3.148, 9.549], [-1.53, -9.229, 9.677], [-3.011, -3.189, 9.706], [-2.952, -5.092, 9.764], [-4.419, -6.129, 9.867], [-5.971, -5.101, 9.9], [-4.576, -11.188, 9.92], [-3.065, -12.176, 10.089], [-1.474, -6.098, 10.126], [-1.541, -11.14, 10.17], [-0.011, -12.174, 10.133], [-5.98, -8.858, 10.67], [-3.157, -8.854, 10.68], [-1.468, -3.108, 10.9], [-4.635, -3.087, 11.012], [-4.414, -6.387, 11.733], [-3.135, -0.622, 11.796], [-0.002, -0.607, 11.844], [-1.161, -6.132, 11.937], [-4.582, -8.375, 11.986], [-5.6, -4.825, 12.035], [-4.587, -1.706, 12.61], [-1.672, -2.941, 12.942], [-1.59, -12.212, 12.91], [-1.939, -6.003, 13.617], [-6.091, -9.961, 13.85], [-3.341, -10.077, 13.852], [-3.473, -4.02, 14.51], [-6.051, -3.915, 14.698], [-3.35, -7.802, 14.882], [-0.078, -7.711, 14.913], [-3.377, 0.026, 15.126], [-5.971, -12.177, 15.11], [-1.661, -1.892, 16.141], [-4.693, -2.003, 16.112], [-1.67, -9.998, 16.307], [-4.708, -5.9, 16.19], [-1.687, -5.827, 16.309], [-4.703, -10.026, 16.266], [-0.132, -3.865, 17.627], [-0.17, -7.923, 17.699], [-0.121, -12.074, 17.697], [-3.201, -3.855, 17.587], [-3.183, -7.913, 17.695], [-3.103, -12.062, 17.752], [-4.707, -5.884, 19.128], [-4.702, -9.961, 19.071], [-4.684, -1.869, 19.053], [-1.638, -5.962, 19.167], [-1.65, -9.963, 19.214], [-1.624, -1.796, 19.037], [-3.07, -3.863, 20.435], [-3.131, -7.988, 20.567], [-3.146, -11.993, 20.511], [-0.119, -3.864, 20.533], [-0.147, -7.966, 20.642], [-0.217, -11.97, 20.432]]}, "structure_relaxed_in_r2scan": {"lattice_angstrom": [[-6.077, 0.0, 0.0], [0.0, -12.256, 0.0], [1.534, 2.385, 37.765]], "species": ["Ga", "Ga", "Ga", "Sc", "Sc", "Sc", "Ga", "Ga", "Ga", "Ga", "Ga", "Ga", "O", "Ga", "Ga", "Sc", "Ga", "Sc", "Sc", "Sc", "O", "O", "O", "O", "O", "O", "Ga", "Ga", "O", "Ga", "O", "Ga", "O", "O", "Ga", "Ga", "Ga", "Ga", "O", "O", "O", "O", "O", "O", "O", "O", "Ga", "Ga", "Ga", "Ga", "O", "O", "O", "O", "Ga", "Ga", "Ga", "Ga", "O", "O", "O", "O", "O", "O", "O", "O", "Ga", "Ga", "Ga", "Ga", "O", "O", "O", "O", "Ga", "Ga", "Ga", "Ga", "O", "O", "O", "O", "O", "O", "O", "O", "Ga", "Ga", "Ga", "Ga", "O", "O", "O", "O", "Ga", "Ga", "Ga", "Ga", "O", "O", "O", "O", "O", "O", "O", "O", "Ga", "Ga", "Ga", "Ga", "O", "O", "O", "O", "Ga", "Ga", "Ga", "Ga", "O", "O", "O", "O", "O", "O", "O", "O", "Ga", "Ga", "Ga", "Ga", "O", "O", "O", "O", "Ga", "Ga", "Ga", "Ga", "O", "O", "O", "O", "O", "O", "O", "O", "Ga", "Ga", "Ga", "Ga", "O", "O", "O", "O", "Ga", "Ga", "Ga", "Ga", "O", "O", "O", "O", "O", "O", "O", "O", "Ga", "Ga", "Ga", "Ga", "O", "Ga", "O", "O", "Ga", "Ga", "O", "Ga", "O", "O", "O", "O", "O", "O", "O", "O", "Sc", "Sc", "Sc", "Ga", "Sc", "Ga", "Ga", "Ga", "Ga", "Ga", "Ga", "Ga", "Ga", "Ga", "Sc", "Ga", "Sc", "Ga", "Sc", "Ga", "Ga", "Ga", "Ga", "Ga", "Ga", "Ga", "Sc", "Sc", "Sc", "Ga", "Ga", "Ga", "Ga", "Ga", "Ga", "Ga", "Ga", "Ga"], "cartesian_positions_angstrom": [[-0.054, -4.233, -15.774], [-0.08, -0.076, -15.694], [-0.1, -8.185, -15.582], [-3.233, -8.322, -15.644], [-3.104, -4.241, -15.726], [-3.072, -0.021, -15.256], [-1.37, -2.243, -14.614], [-4.864, -2.07, -14.514], [-4.755, -6.164, -14.411], [-5.063, -10.351, -14.312], [-1.506, -6.206, -14.282], [-1.474, -10.045, -14.136], [-2.26, -11.792, -13.34], [-3.142, -2.698, -12.854], [-2.673, -8.145, -12.776], [-0.026, -3.988, -12.908], [-3.197, -5.268, -12.546], [-0.54, -0.458, -12.365], [-5.928, -7.394, -12.263], [-3.57, -10.917, -12.088], [-4.434, -8.684, -11.755], [-0.158, -2.332, -11.687], [-4.904, -12.019, -11.055], [-0.019, -6.011, -10.784], [-3.108, -5.972, -10.724], [-1.591, -12.13, -10.699], [-1.553, -8.804, -10.354], [-3.088, -2.734, -10.384], [-3.066, -10.058, -10.021], [-0.071, -2.833, -9.945], [-1.613, -3.804, -9.816], [-4.596, -8.998, -9.93], [-4.587, -3.766, -9.827], [-0.105, -9.887, -9.767], [-1.576, -5.708, -9.583], [-4.586, -5.654, -9.546], [-0.027, -11.779, -9.548], [-2.936, -11.866, -9.34], [-1.568, -7.577, -8.835], [-3.086, -1.462, -8.865], [-4.58, -7.567, -8.801], [-0.018, -1.397, -8.782], [-0.019, -5.52, -8.135], [-4.547, -11.624, -8.172], [-3.072, -5.523, -8.102], [-1.511, -11.649, -8.048], [-0.025, -7.392, -7.434], [-3.048, -7.376, -7.423], [-4.558, -1.304, -7.434], [-1.501, -1.29, -7.37], [-3.058, -9.327, -7.172], [-1.508, -3.187, -7.084], [-4.576, -3.193, -7.083], [-6.068, -9.307, -7.08], [-3.042, -4.179, -6.824], [-0.003, -4.216, -6.799], [-4.564, -10.316, -6.797], [-1.523, -10.261, -6.791], [-4.572, -7.053, -6.259], [-3.045, -0.926, -6.27], [-1.529, -7.06, -6.26], [0.022, -0.897, -6.249], [-4.554, -10.772, -5.03], [-3.038, -4.624, -5.035], [-1.525, -10.754, -5.029], [-0.002, -4.648, -5.021], [-4.557, -7.505, -4.484], [-3.038, -1.377, -4.484], [-1.519, -7.505, -4.484], [0.0, -1.377, -4.484], [-4.557, -2.371, -4.196], [-3.038, -8.498, -4.196], [-1.519, -2.371, -4.196], [0.0, -8.498, -4.196], [-4.557, -4.28, -3.866], [-3.038, -10.408, -3.866], [-1.519, -4.28, -3.866], [0.0, -10.408, -3.866], [-4.557, -6.171, -3.178], [-3.038, -0.043, -3.178], [-1.519, -6.171, -3.178], [0.0, -0.043, -3.178], [-4.557, -10.242, -2.462], [-3.038, -4.115, -2.462], [-1.519, -10.242, -2.462], [0.0, -4.115, -2.462], [-4.557, -12.133, -1.775], [-3.038, -6.005, -1.775], [-1.519, -12.133, -1.775], [0.0, -6.005, -1.775], [-4.557, -1.787, -1.445], [-3.038, -7.915, -1.445], [-1.519, -1.787, -1.445], [0.0, -7.915, -1.445], [-4.557, -8.908, -1.156], [-3.038, -2.78, -1.156], [-1.519, -8.908, -1.156], [0.0, -2.78, -1.156], [-4.557, -5.652, -0.616], [-3.038, -11.78, -0.616], [-1.519, -5.652, -0.616], [0.0, -11.78, -0.616], [-4.557, -9.376, 0.616], [-3.038, -3.248, 0.616], [-1.519, -9.376, 0.616], [0.0, -3.248, 0.616], [-4.557, -6.119, 1.156], [-3.038, -12.247, 1.156], [-1.519, -6.119, 1.156], [0.0, -12.247, 1.156], [-4.557, -0.985, 1.445], [-3.038, -7.113, 1.445], [-1.519, -0.985, 1.445], [0.0, -7.113, 1.445], [-4.557, -2.894, 1.775], [-3.038, -9.022, 1.775], [-1.519, -2.894, 1.775], [0.0, -9.022, 1.775], [-4.557, -4.785, 2.462], [-3.038, -10.913, 2.462], [-1.519, -4.785, 2.462], [0.0, -10.913, 2.462], [-4.557, -8.857, 3.178], [-3.038, -2.729, 3.178], [-1.519, -8.857, 3.178], [0.0, -2.729, 3.178], [-4.557, -10.747, 3.866], [-3.038, -4.619, 3.866], [-1.519, -10.747, 3.866], [0.0, -4.619, 3.866], [-4.557, -0.401, 4.196], [-3.038, -6.529, 4.196], [-1.519, -0.401, 4.196], [0.0, -6.529, 4.196], [-4.557, -7.522, 4.484], [-3.038, -1.394, 4.484], [-1.519, -7.522, 4.484], [0.0, -1.394, 4.484], [-4.559, -4.256, 5.032], [-3.031, -10.413, 5.033], [-1.518, -4.254, 5.015], [-0.003, -10.428, 5.038], [-4.553, -8.037, 6.223], [-3.034, -1.845, 6.266], [-1.517, -8.012, 6.245], [0.016, -1.822, 6.261], [-3.02, -10.853, 6.812], [0.009, -10.882, 6.817], [-4.56, -4.715, 6.816], [-1.52, -4.721, 6.791], [-3.038, -5.733, 7.037], [-4.531, -11.861, 7.135], [-0.004, -5.735, 7.08], [-1.518, -11.86, 7.192], [-3.031, -7.656, 7.373], [0.0, -7.664, 7.378], [-1.514, -1.535, 7.408], [-4.538, -1.523, 7.425], [0.012, -9.529, 8.088], [-3.022, -9.527, 8.116], [-1.462, -3.368, 8.057], [-4.579, -3.369, 8.13], [-4.544, -7.446, 8.685], [-1.518, -7.464, 8.829], [0.024, -1.29, 8.849], [-3.012, -1.4, 8.92], [-4.569, -9.347, 9.388], [0.011, -3.18, 9.415], [-1.551, -9.22, 9.777], [-2.958, -3.196, 9.836], [-2.994, -5.099, 9.687], [-4.448, -6.145, 9.953], [-5.99, -5.136, 9.798], [-4.554, -11.206, 9.873], [-3.046, -12.197, 10.069], [-1.506, -6.086, 10.056], [-1.522, -11.158, 10.106], [0.015, -12.196, 10.126], [-5.977, -8.862, 10.668], [-3.192, -8.81, 10.689], [-1.315, -3.189, 10.753], [-4.588, -3.086, 10.965], [-4.592, -6.316, 11.781], [-3.088, -0.703, 11.735], [0.064, -0.644, 11.816], [-1.294, -6.124, 11.871], [-4.633, -8.317, 12.091], [-5.912, -4.647, 11.94], [-4.529, -1.718, 12.624], [-1.707, -3.022, 13.529], [-1.552, -12.362, 12.898], [-2.016, -5.924, 13.596], [-6.363, -9.948, 13.851], [-2.996, -10.011, 13.824], [-3.544, -3.975, 14.8], [-6.006, -3.921, 14.919], [-3.361, -7.809, 14.91], [-0.06, -7.727, 14.927], [-3.369, 0.083, 15.121], [-6.011, -12.16, 15.139], [-1.674, -1.89, 16.289], [-4.703, -1.975, 16.295], [-1.682, -9.979, 16.536], [-4.728, -5.872, 16.332], [-1.706, -5.859, 16.38], [-4.72, -10.017, 16.239], [-0.215, -3.894, 17.78], [-0.181, -7.931, 17.786], [-0.098, -12.072, 17.774], [-3.174, -3.888, 17.754], [-3.221, -7.932, 17.762], [-3.164, -12.062, 17.824], [-4.708, -5.926, 19.27], [-4.727, -9.954, 19.145], [-4.699, -1.897, 19.195], [-1.66, -6.002, 19.257], [-1.681, -10.002, 19.39], [-1.649, -1.76, 19.179], [-3.091, -3.882, 20.562], [-3.135, -8.04, 20.715], [-3.208, -11.996, 20.635], [-0.162, -3.889, 20.613], [-0.158, -8.003, 20.784], [-0.223, -11.973, 20.564]]}}, {"contact_face": "(100)", "contact_strains_percent": [6.4, 5.5], "area_angstrom2": 74.5, "formula": "Ga103O106Sc16", "electron_barrier_eV": 0.11, "hole_barrier_eV": 4.08, "interface_energy_J_per_m2": -0.37, "rough_electron_barriers_at_the_semiconductors_upper_and_lower_faces_from_the_field_in_its_middle_eV": [0.25, -0.03], "k_mesh": [4, 2, 1], "largest_force_eV_per_angstrom": 0.119, "relaxation_settled": true, "thickest_mixed_layer_angstrom": 0.7, "contact_atoms": 55, "contact_atoms_over_3.6_angstrom_from_the_semiconductors": 32, "structure_from_the_learned_potential": {"lattice_angstrom": [[-6.077, 0.0, 0.0], [0.0, -12.256, 0.0], [2.506, 0.474, 38.118]], "species": ["Ga", "Ga", "Ga", "Ga", "Ga", "Ga", "Ga", "Ga", "Ga", "O", "Sc", "Sc", "Sc", "Ga", "Sc", "Ga", "O", "O", "O", "O", "O", "O", "O", "O", "O", "Ga", "Ga", "Ga", "O", "O", "O", "Ga", "Ga", "Ga", "Ga", "Ga", "O", "O", "O", "O", "O", "O", "O", "O", "Ga", "Ga", "Ga", "Ga", "O", "O", "O", "O", "Ga", "Ga", "Ga", "Ga", "O", "O", "O", "O", "O", "O", "O", "O", "Ga", "Ga", "Ga", "Ga", "O", "O", "O", "O", "Ga", "Ga", "Ga", "Ga", "O", "O", "O", "O", "O", "O", "O", "O", "Ga", "Ga", "Ga", "Ga", "O", "O", "O", "O", "Ga", "Ga", "Ga", "Ga", "O", "O", "O", "O", "O", "O", "O", "O", "Ga", "Ga", "Ga", "Ga", "O", "O", "O", "O", "Ga", "Ga", "Ga", "Ga", "O", "O", "O", "O", "O", "O", "O", "O", "Ga", "Ga", "Ga", "Ga", "O", "O", "O", "O", "Ga", "Ga", "Ga", "Ga", "O", "O", "O", "O", "O", "O", "O", "O", "Ga", "Ga", "Ga", "Ga", "O", "O", "O", "O", "Ga", "Ga", "Ga", "Ga", "O", "O", "O", "O", "O", "O", "O", "O", "Ga", "Ga", "Ga", "Ga", "O", "O", "O", "Ga", "Ga", "Ga", "Ga", "O", "O", "O", "O", "O", "O", "O", "O", "O", "Sc", "Sc", "Ga", "Ga", "O", "Sc", "Sc", "Ga", "Ga", "Ga", "Ga", "Ga", "Ga", "Ga", "Ga", "Ga", "Ga", "Sc", "Sc", "Sc", "Sc", "Ga", "Ga", "Ga", "Ga", "Ga", "Ga", "Ga", "Ga", "Ga", "Ga", "Ga", "Ga", "Sc", "Sc", "Sc", "Sc", "Ga", "Ga", "Ga", "Ga"], "cartesian_positions_angstrom": [[-5.705, -5.816, -15.045], [-5.716, -2.524, -14.981], [-2.835, -8.818, -14.983], [-5.606, -8.551, -14.949], [-2.631, -2.777, -14.844], [-2.884, -12.018, -14.747], [-5.754, -12.065, -14.71], [-2.953, -6.077, -14.737], [-1.188, -10.126, -13.4], [-5.752, -5.283, -13.144], [-4.332, -10.165, -12.981], [-4.638, -3.744, -12.73], [-1.51, -1.081, -12.522], [-4.552, -0.778, -12.458], [-6.008, -7.088, -12.331], [-3.002, -6.985, -12.317], [-5.942, -2.198, -11.862], [-3.195, -2.158, -11.865], [-4.435, -8.34, -11.788], [-1.574, -8.126, -11.788], [-4.553, -12.041, -10.837], [-1.514, -0.058, -10.791], [-3.066, -6.044, -10.696], [-6.065, -6.186, -10.581], [-4.579, -3.863, -10.215], [-0.02, -2.804, -10.072], [-3.046, -2.812, -10.096], [-1.524, -8.9, -10.095], [-3.01, -9.973, -10.038], [-1.527, -3.822, -10.011], [-0.01, -9.932, -10.027], [-4.535, -8.956, -9.989], [-0.015, -11.841, -9.607], [-3.017, -11.866, -9.599], [-1.53, -5.732, -9.519], [-4.56, -5.736, -9.488], [-6.05, -1.449, -8.858], [-3.068, -1.464, -8.863], [-1.544, -7.603, -8.787], [-4.537, -7.61, -8.768], [-4.558, -11.638, -8.205], [-1.514, -11.657, -8.191], [-3.048, -5.494, -8.153], [-6.074, -5.504, -8.123], [-4.557, -1.263, -7.422], [-1.517, -1.265, -7.405], [-3.036, -7.426, -7.378], [-0.005, -7.414, -7.378], [-4.558, -3.204, -7.259], [0.0, -9.35, -7.193], [-3.041, -9.36, -7.192], [-1.517, -3.188, -7.21], [-4.561, -10.344, -6.815], [-1.519, -10.336, -6.82], [-3.038, -4.169, -6.812], [0.001, -4.171, -6.803], [-4.556, -7.044, -6.266], [-3.041, -0.92, -6.288], [-1.522, -7.04, -6.266], [0.005, -0.92, -6.286], [-4.559, -10.784, -5.056], [-3.04, -4.627, -5.06], [-1.519, -10.782, -5.059], [0.001, -4.628, -5.053], [-4.557, -7.505, -4.484], [-3.038, -1.377, -4.484], [-1.519, -7.505, -4.484], [0.0, -1.377, -4.484], [-4.557, -2.371, -4.196], [-3.038, -8.498, -4.196], [-1.519, -2.371, -4.196], [0.0, -8.498, -4.196], [-4.557, -4.28, -3.866], [-3.038, -10.408, -3.866], [-1.519, -4.28, -3.866], [0.0, -10.408, -3.866], [-4.557, -6.171, -3.178], [-3.038, -0.043, -3.178], [-1.519, -6.171, -3.178], [0.0, -0.043, -3.178], [-4.557, -10.242, -2.462], [-3.038, -4.115, -2.462], [-1.519, -10.242, -2.462], [0.0, -4.115, -2.462], [-4.557, -12.133, -1.775], [-3.038, -6.005, -1.775], [-1.519, -12.133, -1.775], [0.0, -6.005, -1.775], [-4.557, -1.787, -1.445], [-3.038, -7.915, -1.445], [-1.519, -1.787, -1.445], [0.0, -7.915, -1.445], [-4.557, -8.908, -1.156], [-3.038, -2.78, -1.156], [-1.519, -8.908, -1.156], [0.0, -2.78, -1.156], [-4.557, -5.652, -0.616], [-3.038, -11.78, -0.616], [-1.519, -5.652, -0.616], [0.0, -11.78, -0.616], [-4.557, -9.376, 0.616], [-3.038, -3.248, 0.616], [-1.519, -9.376, 0.616], [0.0, -3.248, 0.616], [-4.557, -6.119, 1.156], [-3.038, -12.247, 1.156], [-1.519, -6.119, 1.156], [0.0, -12.247, 1.156], [-4.557, -0.985, 1.445], [-3.038, -7.113, 1.445], [-1.519, -0.985, 1.445], [0.0, -7.113, 1.445], [-4.557, -2.894, 1.775], [-3.038, -9.022, 1.775], [-1.519, -2.894, 1.775], [0.0, -9.022, 1.775], [-4.557, -4.785, 2.462], [-3.038, -10.913, 2.462], [-1.519, -4.785, 2.462], [0.0, -10.913, 2.462], [-4.557, -8.857, 3.178], [-3.038, -2.729, 3.178], [-1.519, -8.857, 3.178], [0.0, -2.729, 3.178], [-4.557, -10.747, 3.866], [-3.038, -4.619, 3.866], [-1.519, -10.747, 3.866], [0.0, -4.619, 3.866], [-4.557, -0.401, 4.196], [-3.038, -6.529, 4.196], [-1.519, -0.401, 4.196], [0.0, -6.529, 4.196], [-4.557, -7.522, 4.484], [-3.038, -1.394, 4.484], [-1.519, -7.522, 4.484], [0.0, -1.394, 4.484], [-4.555, -4.259, 5.059], [-3.036, -10.383, 5.038], [-1.521, -4.254, 5.05], [-0.002, -10.382, 5.038], [-4.554, -7.959, 6.268], [-3.039, -1.872, 6.279], [-1.521, -7.953, 6.268], [-0.001, -1.876, 6.282], [-0.0, -10.861, 6.787], [-3.036, -10.86, 6.788], [-1.518, -4.693, 6.815], [-4.554, -4.696, 6.827], [-4.556, -11.848, 7.14], [-6.077, -5.676, 7.176], [-3.034, -5.665, 7.23], [-1.518, -11.842, 7.177], [-0.002, -7.595, 7.381], [-3.037, -7.595, 7.389], [-4.556, -1.511, 7.418], [-1.521, -1.514, 7.421], [-0.011, -9.504, 8.083], [-3.027, -9.508, 8.089], [-1.533, -3.403, 8.19], [-4.545, -3.401, 8.21], [-4.557, -7.417, 8.795], [-1.534, -7.424, 8.812], [0.001, -1.33, 8.842], [-3.028, -1.322, 8.842], [-4.563, -9.322, 9.43], [-1.516, -9.322, 9.483], [-6.071, -3.192, 9.594], [-3.032, -3.19, 9.61], [-4.549, -11.21, 9.857], [-0.019, -5.105, 10.009], [-1.497, -11.21, 9.979], [-3.033, -12.207, 10.065], [-6.048, 0.035, 10.074], [-1.535, -6.128, 10.11], [-4.627, -6.19, 10.157], [-3.094, -5.13, 10.261], [-6.046, -8.916, 10.593], [-3.074, -8.976, 10.604], [-1.505, -2.858, 10.765], [-4.542, -2.754, 10.778], [-1.568, -6.813, 11.868], [-3.02, -0.418, 11.876], [-6.015, -0.444, 11.883], [-4.673, -6.819, 11.933], [-0.189, -8.2, 12.377], [-4.51, -1.663, 12.404], [-3.225, -9.251, 12.421], [-1.521, -3.397, 12.607], [-1.47, -9.864, 12.702], [-1.461, -11.823, 12.854], [-3.116, -5.988, 12.797], [-5.341, -4.072, 13.959], [-4.655, -10.066, 14.282], [-3.014, -2.415, 14.995], [-2.846, -8.005, 15.158], [-0.459, -5.766, 15.389], [-3.148, -11.907, 15.362], [-0.29, -2.024, 15.276], [-0.223, -8.381, 15.432], [-0.344, -11.697, 15.492], [-3.2, -5.358, 15.506], [-4.802, -0.77, 17.512], [-1.915, -9.943, 17.346], [-4.778, -6.885, 17.5], [-1.659, -3.787, 17.349], [-1.826, -0.793, 17.481], [-4.912, -9.984, 17.168], [-1.783, -6.868, 17.561], [-4.735, -3.761, 17.055], [-0.305, -2.222, 19.347], [-3.293, -11.489, 19.388], [-0.304, -8.486, 19.317], [-3.257, -5.247, 19.369], [-0.297, -11.388, 19.346], [-3.476, -8.59, 19.324], [-0.042, -5.124, 19.336], [-3.347, -2.414, 19.33], [-4.846, -0.677, 21.28], [-1.882, -9.982, 21.317], [-4.847, -6.846, 21.237], [-1.629, -3.8, 21.34], [-1.758, -0.748, 21.31], [-4.881, -9.908, 21.476], [-1.761, -6.888, 21.023], [-4.735, -3.765, 21.486]]}, "structure_relaxed_in_r2scan": {"lattice_angstrom": [[-6.077, 0.0, 0.0], [0.0, -12.256, 0.0], [2.782, -0.049, 38.067]], "species": ["Ga", "Ga", "Ga", "Ga", "Ga", "Ga", "Ga", "Ga", "Ga", "O", "Sc", "Sc", "Sc", "Ga", "Sc", "Ga", "O", "O", "O", "O", "O", "O", "O", "O", "O", "Ga", "Ga", "Ga", "O", "O", "O", "Ga", "Ga", "Ga", "Ga", "Ga", "O", "O", "O", "O", "O", "O", "O", "O", "Ga", "Ga", "Ga", "Ga", "O", "O", "O", "O", "Ga", "Ga", "Ga", "Ga", "O", "O", "O", "O", "O", "O", "O", "O", "Ga", "Ga", "Ga", "Ga", "O", "O", "O", "O", "Ga", "Ga", "Ga", "Ga", "O", "O", "O", "O", "O", "O", "O", "O", "Ga", "Ga", "Ga", "Ga", "O", "O", "O", "O", "Ga", "Ga", "Ga", "Ga", "O", "O", "O", "O", "O", "O", "O", "O", "Ga", "Ga", "Ga", "Ga", "O", "O", "O", "O", "Ga", "Ga", "Ga", "Ga", "O", "O", "O", "O", "O", "O", "O", "O", "Ga", "Ga", "Ga", "Ga", "O", "O", "O", "O", "Ga", "Ga", "Ga", "Ga", "O", "O", "O", "O", "O", "O", "O", "O", "Ga", "Ga", "Ga", "Ga", "O", "O", "O", "O", "Ga", "Ga", "Ga", "Ga", "O", "O", "O", "O", "O", "O", "O", "O", "Ga", "Ga", "Ga", "Ga", "O", "O", "O", "Ga", "Ga", "Ga", "Ga", "O", "O", "O", "O", "O", "O", "O", "O", "O", "Sc", "Sc", "Ga", "Ga", "O", "Sc", "Sc", "Ga", "Ga", "Ga", "Ga", "Ga", "Ga", "Ga", "Ga", "Ga", "Ga", "Sc", "Sc", "Sc", "Sc", "Ga", "Ga", "Ga", "Ga", "Ga", "Ga", "Ga", "Ga", "Ga", "Ga", "Ga", "Ga", "Sc", "Sc", "Sc", "Sc", "Ga", "Ga", "Ga", "Ga"], "cartesian_positions_angstrom": [[-5.574, -5.309, -14.999], [-5.781, -1.973, -14.98], [-2.908, -8.196, -15.225], [-5.582, -7.942, -15.125], [-3.018, -2.095, -14.957], [-2.845, -11.605, -14.803], [-6.098, -11.524, -14.75], [-2.836, -5.593, -14.78], [-1.248, -9.384, -13.704], [-5.572, -4.999, -13.081], [-4.362, -9.628, -13.346], [-4.628, -3.229, -12.822], [-1.545, -1.225, -12.482], [-4.528, -0.099, -12.776], [-5.988, -6.8, -12.37], [-2.942, -6.757, -12.361], [-6.101, -2.318, -11.756], [-3.005, -2.438, -11.79], [-4.457, -8.152, -11.838], [-1.528, -8.04, -11.851], [-4.554, -12.199, -10.794], [-1.526, -0.045, -10.804], [-3.042, -6.053, -10.614], [-6.067, -6.133, -10.539], [-4.567, -3.865, -9.929], [-0.02, -2.862, -10.015], [-3.02, -2.884, -10.024], [-1.514, -8.888, -10.181], [-3.015, -9.943, -10.079], [-1.511, -3.867, -9.744], [0.002, -9.923, -10.082], [-4.537, -8.92, -10.104], [-0.008, -11.872, -9.679], [-3.032, -11.877, -9.665], [-1.521, -5.754, -9.463], [-4.55, -5.739, -9.456], [-6.074, -1.467, -8.808], [-3.04, -1.481, -8.817], [-1.528, -7.645, -8.785], [-4.543, -7.643, -8.773], [-4.555, -11.65, -8.195], [-1.516, -11.653, -8.204], [-3.046, -5.551, -8.064], [-6.065, -5.556, -8.042], [-4.557, -1.254, -7.438], [-1.518, -1.257, -7.431], [-3.036, -7.459, -7.39], [0.001, -7.451, -7.39], [-4.557, -3.191, -7.125], [0.002, -9.371, -7.145], [-3.038, -9.376, -7.141], [-1.518, -3.178, -7.066], [-4.557, -10.369, -6.83], [-1.517, -10.366, -6.839], [-3.037, -4.182, -6.793], [0.0, -4.183, -6.788], [-4.554, -7.087, -6.253], [-3.039, -0.899, -6.265], [-1.52, -7.082, -6.255], [0.003, -0.897, -6.263], [-4.558, -10.765, -5.034], [-3.04, -4.641, -5.021], [-1.518, -10.764, -5.039], [0.002, -4.64, -5.017], [-4.557, -7.505, -4.484], [-3.038, -1.377, -4.484], [-1.519, -7.505, -4.484], [0.0, -1.377, -4.484], [-4.557, -2.371, -4.196], [-3.038, -8.498, -4.196], [-1.519, -2.371, -4.196], [0.0, -8.498, -4.196], [-4.557, -4.28, -3.866], [-3.038, -10.408, -3.866], [-1.519, -4.28, -3.866], [0.0, -10.408, -3.866], [-4.557, -6.171, -3.178], [-3.038, -0.043, -3.178], [-1.519, -6.171, -3.178], [0.0, -0.043, -3.178], [-4.557, -10.242, -2.462], [-3.038, -4.115, -2.462], [-1.519, -10.242, -2.462], [0.0, -4.115, -2.462], [-4.557, -12.133, -1.775], [-3.038, -6.005, -1.775], [-1.519, -12.133, -1.775], [0.0, -6.005, -1.775], [-4.557, -1.787, -1.445], [-3.038, -7.915, -1.445], [-1.519, -1.787, -1.445], [0.0, -7.915, -1.445], [-4.557, -8.908, -1.156], [-3.038, -2.78, -1.156], [-1.519, -8.908, -1.156], [0.0, -2.78, -1.156], [-4.557, -5.652, -0.616], [-3.038, -11.78, -0.616], [-1.519, -5.652, -0.616], [0.0, -11.78, -0.616], [-4.557, -9.376, 0.616], [-3.038, -3.248, 0.616], [-1.519, -9.376, 0.616], [0.0, -3.248, 0.616], [-4.557, -6.119, 1.156], [-3.038, -12.247, 1.156], [-1.519, -6.119, 1.156], [0.0, -12.247, 1.156], [-4.557, -0.985, 1.445], [-3.038, -7.113, 1.445], [-1.519, -0.985, 1.445], [0.0, -7.113, 1.445], [-4.557, -2.894, 1.775], [-3.038, -9.022, 1.775], [-1.519, -2.894, 1.775], [0.0, -9.022, 1.775], [-4.557, -4.785, 2.462], [-3.038, -10.913, 2.462], [-1.519, -4.785, 2.462], [0.0, -10.913, 2.462], [-4.557, -8.857, 3.178], [-3.038, -2.729, 3.178], [-1.519, -8.857, 3.178], [0.0, -2.729, 3.178], [-4.557, -10.747, 3.866], [-3.038, -4.619, 3.866], [-1.519, -10.747, 3.866], [0.0, -4.619, 3.866], [-4.557, -0.401, 4.196], [-3.038, -6.529, 4.196], [-1.519, -0.401, 4.196], [0.0, -6.529, 4.196], [-4.557, -7.522, 4.484], [-3.038, -1.394, 4.484], [-1.519, -7.522, 4.484], [0.0, -1.394, 4.484], [-4.56, -4.267, 5.034], [-3.04, -10.4, 5.023], [-1.524, -4.264, 5.028], [-0.005, -10.399, 5.019], [-4.573, -7.972, 6.248], [-3.055, -1.877, 6.26], [-1.54, -7.966, 6.249], [-0.017, -1.88, 6.26], [-0.017, -10.863, 6.792], [-3.055, -10.862, 6.798], [-1.535, -4.695, 6.815], [-4.576, -4.698, 6.826], [-4.575, -11.867, 7.081], [-6.096, -5.693, 7.103], [-3.054, -5.682, 7.133], [-1.537, -11.859, 7.114], [-0.025, -7.613, 7.397], [-3.061, -7.605, 7.4], [-4.578, -1.531, 7.428], [-1.542, -1.53, 7.429], [-0.038, -9.506, 8.059], [-3.06, -9.507, 8.074], [-1.558, -3.397, 8.162], [-4.582, -3.396, 8.174], [-4.591, -7.414, 8.768], [-1.573, -7.417, 8.786], [-0.043, -1.336, 8.82], [-3.067, -1.329, 8.825], [-4.602, -9.313, 9.462], [-1.574, -9.309, 9.517], [-6.132, -3.202, 9.624], [-3.083, -3.203, 9.625], [-4.604, -11.216, 9.795], [-0.065, -5.12, 9.939], [-1.561, -11.214, 9.915], [-3.095, -12.206, 10.059], [-6.108, 0.049, 10.047], [-1.591, -6.117, 10.113], [-4.662, -6.178, 10.154], [-3.142, -5.126, 10.079], [-6.101, -8.9, 10.553], [-3.123, -8.987, 10.615], [-1.567, -2.923, 10.784], [-4.607, -2.78, 10.761], [-1.64, -6.811, 11.834], [-3.094, -0.463, 11.829], [-6.09, -0.463, 11.815], [-4.731, -6.805, 11.895], [-0.23, -8.187, 12.374], [-4.603, -1.662, 12.399], [-3.213, -9.17, 12.502], [-1.645, -3.501, 12.685], [-1.47, -9.884, 12.627], [-1.536, -11.832, 12.826], [-3.167, -6.187, 12.95], [-5.314, -3.832, 14.308], [-4.821, -10.387, 13.92], [-3.15, -2.304, 15.01], [-2.7, -8.106, 15.186], [-0.28, -5.883, 15.223], [-3.045, -11.66, 15.377], [-0.648, -1.842, 14.933], [-0.008, -8.42, 15.311], [-0.34, -11.597, 15.409], [-2.854, -5.413, 15.581], [-4.669, -0.815, 17.283], [-1.597, -9.859, 17.379], [-4.478, -6.952, 17.38], [-1.297, -3.716, 17.176], [-1.617, -0.758, 17.386], [-4.569, -9.944, 16.861], [-1.437, -6.853, 17.487], [-4.394, -3.822, 17.029], [0.009, -2.302, 19.221], [-3.139, -11.546, 19.226], [0.015, -8.492, 19.273], [-3.048, -5.194, 19.202], [-0.014, -11.448, 19.233], [-3.303, -8.658, 19.302], [0.158, -5.2, 19.18], [-3.081, -2.348, 19.186], [-4.644, -0.77, 21.152], [-1.704, -10.148, 21.216], [-4.52, -6.715, 21.132], [-1.442, -3.839, 21.157], [-1.591, -0.831, 21.12], [-4.69, -9.992, 21.334], [-1.537, -6.95, 20.755], [-4.558, -3.787, 21.703]]}}], "notes_on_the_results": {"notes": ["in cells 1 and 2 one or more of the contact's atoms have at least four O neighbours, as in their oxide, which the mixed layer's thickness can miss; the barrier is that of this reacted interface", "at electron barriers under 0.31 eV the Fermi level is inside r²SCAN's own conduction band, whose electrons may hold the barrier up", "in 1 of its 2 cells the two crystals have mixed, so the interface isn't abrupt: the barrier there is that of the mixed layer found, and not of the contact's own crystal and face, and the interface energy includes the heat of that reaction, as far as this thin cell and short search let it go", "the search could add or remove atoms at the chemical potentials given, as if from a reservoir, and the interface energy includes what that gained; had the two crystals been their only source, with pure elements left over, the same cells would give 0.36 J/m², or less if those elements reacted in turn", "the valence edge is the highest level on the k-mesh, without spin–orbit coupling, so the gap and the hole barrier may be a little over this method's converged values"]}, "run_times": ["structure search with the learned potential PET-MAD, 2 runs (224 to 225 atoms): 1,249 to 1,265 s each on 16 vCPUs (AMD EPYC).", "r²SCAN relaxation, 2 runs (224 to 225 atoms): 509 to 1,109 s each on 16 vCPUs (AMD EPYC, Intel Xeon).", "r²SCAN single point (224 atoms): 1,038 s on 16 vCPUs (Intel Xeon).", "r²SCAN single point (225 atoms): 246 s on 16 vCPUs (Intel Xeon)."]}